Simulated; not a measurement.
{"step": "Al(C2H5)2* → Al(C2H5)* + C2H5*", "face": "RhAl(110)", "about": "Part of a network of reactions for the thermal atomic layer deposition of RhAl on itself. The slab was cut from the crystal at rev-vdW-DF2's lattice (a = 2.990 Å), and is 6.4 Å thick, with its lowest 50% of atoms held and Al and Rh outermost. In rev-vdW-DF2 it had the lowest surface energy of 8 endings of 5 low-index faces that aren't polar, each in its smallest cell, at chemical potentials midway between those of the film's equilibria with its two neighbouring solids. In rev-vdW-DF2's tests of this slab with Cl, CO and an adatom, a finer k-mesh than the energies' moved an energy of adsorption by up to 0.04 eV (2.3%), a wider cell (where the site was the same) by 0.009 eV (0.5%), and more held layers by 0.06 eV (3.7%), where the percentages are of those energies' mean size.", "method": "Plane-wave PAW DFT in our DFT code. rev-vdW-DF2 made the structures and vibrations, from starts that learned potentials proposed, and r²SCAN+rVV10, optB88-vdW and RPBE are single points on those structures. optB88-vdW is close kin to rev-vdW-DF2, so their agreement shows little, and RPBE has no dispersion, so it binds large fragments too weakly. A star marks what is adsorbed. Each fragment is alone in its cell on a clean face, where a film that grows is crowded and rough. Energies are electronic, with no zero-point energy unless they say so. The slab is Al32Rh32, with its lowest 32 atoms held, in a cell of 1.01 nm² by 25 Å, with a dipole correction. Its k-mesh is 2×2 shifted for structures and 3×3 for energies, which are extrapolated from a Gaussian smearing of 0.2 eV. Each energy had a search for lower electronic states. rev-vdW-DF2's also tested for a magnet, and the other methods have spin only where it found one. Wavenumbers are with the slab held still, so by the reduced mass the stretch of a bond to one of its atoms is too low, by up to about half where that atom is much the lighter. Reactants and products are each at their lowest found, and apart, from runs that aren't among those timed here. Atoms count as bonded within 1.22 times the sum of their covalent radii plus 0.1 Å, and hollows of different stacking aren't told apart.", "search": "The learned potential PET-MAD began 18 scans and 40 guesses with the bonds half made, and refined the lowest, which it also tried at 24 other places. Another learned potential climbed from 32 copies of the lowest tops. DFT tried 3 of the lowest paths, and a lower one may exist. Moves between sites and conformers are taken to be faster than the step. One calculator jumped between all these structures, which is the likely cause of any warning on its trajectory's energy.", "known_errors": ["Against 15 barriers of small molecules on Ru, Rh, Ir and NiAl, derived from measurements (three are those of functionals that match molecular beams, one of them RPBE), the mean absolute error was 0.41 eV (46% of the mean size) in rev-vdW-DF2, 0.50 (55%) in r²SCAN+rVV10, 0.35 (39%) in optB88-vdW and 0.16 (18%) in RPBE. On average rev-vdW-DF2 put the 7 from the gas 0.56 eV (77%) too low, the 5 splittings on the surface 0.29 eV (31%) too low and the 3 recombinations 0.28 eV (22%) too high. In rev-vdW-DF2, 29 differences between them of over 0.2 eV (0.87 on average) were 58% off, and 86% had the right sign. So rev-vdW-DF2 missed our pass mark (0.2 eV and 25%, with differences under 50% off and 85% right in sign). RPBE met it. Trends between faces are barely tested. No measured case had a halogen, a precursor or a large ligand, or was on Mo or a silicide.", "In all 26 whole reactions that were checked against tabulated enthalpies (of metal halides, carbonyls and RuO₄), all four methods put the way from the gaseous precursor to the film too far uphill, by a mean 1.6 to 1.9 eV a molecule (47% to 57% of the mean size). Their spread doesn't show this error, and how it's shared among the steps is unknown.", "A random 162 steps were searched again on PET-MAD alone, about three times as hard and from another seed. In rev-vdW-DF2 its top was over 0.1 eV lower (about 14% of a typical barrier) in 24, and that much higher in 11. Only 10 of the lower ones were converged saddles that lead to the products, and those were at most 0.5 eV lower.", "As a test of the program alone, VASP made r²SCAN+rVV10 single points on the same structures for 1099 steps of smaller fragments without spin. Its barriers differed from our DFT code's by a mean 0.004 eV (0.6% of their mean size), and by at most 0.03."], "outcome": "The top is a saddle that was converged on DFT's forces, with a negative curvature along its mode. DFT relaxations from its two sides gave the structures before and after it. Those could stop at 0.05 eV/Å, so either may be a shelf and no true minimum.", "top_above_the_reactants_eV": {"r²SCAN+rVV10": 0.22, "optB88-vdW": 0.16, "RPBE": 0.22}, "reaction_energy_eV": {"rev-vdW-DF2": -0.21, "r²SCAN+rVV10": -0.13, "optB88-vdW": -0.22, "RPBE": -0.33, "range": "0.20 eV, 90% of their mean size (0.09 eV without RPBE)", "signs": "agree"}, "rates": {"about": "By transition-state theory, at kT/h over the highest in free energy of the top and the two sides, with no tunnelling, diffusion or count of equivalent paths. Where two fragments meet, a constant is per site, and is to be multiplied by both coverages. The adsorbate's atoms vibrate harmonically on a rigid slab, with imaginary modes and those under 50 cm⁻¹ raised to that, which understates the entropy of what is loosely bound.", "°C": [200, 300, 400], "forward": {"rev-vdW-DF2_zero_point_change_to_the_top_eV": -0.05, "rev-vdW-DF2_prefactor_over_the_top_at_300_°C_per_s": "6.3e+12", "log10_rate_constant_per_s": {"rev-vdW-DF2": [11.2, 11.5, 11.7], "r²SCAN+rVV10": [10.9, 11.2, 11.5], "optB88-vdW": [11.6, 11.8, 12.0], "RPBE": [10.9, 11.2, 11.5], "range": [0.7, 0.6, 0.5], "range_without_RPBE": [0.7, 0.6, 0.5]}}, "backward": {"rev-vdW-DF2_zero_point_change_to_the_top_eV": -0.04, "rev-vdW-DF2_prefactor_over_the_top_at_300_°C_per_s": "8.1e+11", "log10_rate_constant_per_s": {"rev-vdW-DF2": [8.0, 8.7, 9.2], "r²SCAN+rVV10": [8.5, 9.1, 9.5], "optB88-vdW": [8.4, 9.0, 9.4], "RPBE": [6.4, 7.4, 8.1], "range": [2.1, 1.7, 1.4], "range_without_RPBE": [0.5, 0.4, 0.3]}}}, "in_rev-vdW-DF2": {"apart": {"Al(C2H5)2*": "Al to 2 Al and 2 Rh; C to 1 Rh", "Al(C2H5)*": "Al to 2 Al and 2 Rh", "C2H5*": "C to 1 Rh"}, "along_the_path": {"before": {"eV_against_the_top_on_the_structures_mesh": -0.17, "parting_Al1–C2_Å": 2.0, "bonded": "Al to 2 Al and 2 Rh"}, "top": {"eV_against_the_top_on_the_structures_mesh": 0.0, "parting_Al1–C2_Å": 2.61, "bonded": "Al to 2 Al and 2 Rh; C to 1 Al"}, "after": {"eV_against_the_top_on_the_structures_mesh": -0.17, "parting_Al1–C2_Å": 3.34, "bonded": "Al to 2 Al and 2 Rh; C to 1 Al and 1 Rh"}}, "at_the_top": {"bonds_to_the_slab_Å": {"Al1–Rh(s)": [2.48, 2.49], "Al1–Al(s)": [2.66, 2.99], "C2–Al(s)": [2.13]}, "own_bonds_Å": {"C2–C5": 1.53, "Al1–C9": 1.97, "C9–C12": 1.54}, "bader_charge_e": 0.42, "bader_charges_e": {"Al1": 1.84, "C2": -0.67, "C5": 0.02, "C9": -0.67, "C12": 0.04}, "work_function_eV": {"clean": 5.05, "with_it": 4.56}, "d_band_centre_of_the_bonded_atoms_when_clean_eV": -1.61, "largest_move_of_a_slab_atom_Å": 0.16, "wavenumbers_cm-1": "127i 39 47 76 93 97 126 165 195 205 208 237 294 361 488 592 611 840 899 920 930 977 981 1140 1163 1169 1210 1351 1358 1367 1394 1408 1430 1441 1453 2704 2854 2864 2915 2922 2934 2954 2966 2979 2986", "structure_Å": "Al1 0.00 0.00 1.85; C2 2.23 -1.31 2.18; H3 2.06 -0.43 2.84; H4 3.34 -1.23 2.04; C5 1.92 -2.62 2.92; H6 0.83 -2.76 3.05; H7 2.39 -2.67 3.91; H8 2.27 -3.49 2.33; C9 -0.36 0.36 3.76; H10 -1.44 0.57 3.83; H11 -0.18 -0.55 4.35; C12 0.44 1.54 4.33; H13 1.53 1.36 4.30; H14 0.18 1.74 5.38; H15 0.26 2.47 3.77; Al(s) -1.91 1.31 -0.05; Al(s) 1.64 -1.22 0.14; Rh(s) -1.00 -1.14 -0.13; Rh(s) 0.70 1.28 -0.16"}}, "run_times": ["a search for a fragment's poses with the learned potential PET-MAD (79 atoms): 775 s on 16 vCPUs (Intel Xeon).", "a search for a step's saddles with the learned potential PET-MAD (79 atoms): 593 s on 16 vCPUs (Intel Xeon).", "rev-vdW-DF2 search for a saddle and its ends in our DFT code, with the learned potential PET-MAD choosing the steps, 2 runs (79 atoms): 281 to 505 s each on 16 vCPUs (AMD EPYC).", "rev-vdW-DF2 relaxation of a slab in our DFT code (64 atoms): 21 s on 16 vCPUs (AMD EPYC).", "rev-vdW-DF2 single point on a slab in our DFT code, with a search for lower electronic states, 3 runs (64 to 79 atoms): 12 to 396 s each on 16 vCPUs (AMD EPYC, Intel Xeon).", "r²SCAN+rVV10 single point on a slab in our DFT code, with a search for lower electronic states, 2 runs (64 to 79 atoms): 72 to 179 s each on 16 vCPUs (AMD EPYC, Intel Xeon).", "optB88-vdW single point on a slab in our DFT code, with a search for lower electronic states, 2 runs (64 to 79 atoms): 21 to 46 s each on 16 vCPUs (AMD EPYC, Intel Xeon).", "RPBE single point on a slab in our DFT code, with a search for lower electronic states, 2 runs (64 to 79 atoms): 18 to 60 s each on 16 vCPUs (AMD EPYC, Intel Xeon).", "searches for saddles and their ends with a learned potential, and not DFT (79 atoms): 20 s on one shared H100.", "rev-vdW-DF2 force constants of an adsorbate by finite differences in our DFT code, 3 runs (79 atoms): 307 to 333 s each on 16 vCPUs (AMD EPYC, Intel Xeon)."]}